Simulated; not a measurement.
{"formula": "C12H9BrN4O", "space_group": "P-1", "property": "effective masses", "method": {"name": "r²SCAN+rVV10 without spin–orbit coupling or phonons, as the bare bands' conductivity masses, averaged over each edge's carriers at 300 K", "program": "The DFT code and BoltzTraP2 26.3.1", "known_error": "We have no test on crystals of molecules or on bands as narrow as its electrons', whose masses depend strongly on the functional, and whose real carriers often hop as small polarons."}, "notes": ["A carrier's mass is the harmonic mean over directions.", "The distance to the next band is the least at one k-point, among the states within 0.1 eV of the edge.", "A density-of-states mass gives the effective density of states at 300 K, and can lie under the conductivity mass where a band isn't parabolic.", "Coordinates of k are in the reciprocal axes of the conventional cell.", "The remaining notes are on the crystal's structure and ground state.", "In a crystal of molecules, the gap in r²SCAN+rVV10 was typically 35 to 45% narrower than by G₀W₀ in our tests."], "caution": "The crystal's structure or ground state is in some doubt; see the notes after the results.", "values": {"electron_mass_mₑ": 6.0, "electron_masses_by_direction_mₑ": {"at 27° from [10−1]": 4.7, "at 20° from [1−11]": 5.0, "at 23° from [111]": 12}, "electron_density_of_states_mass_mₑ": 4.8, "effective_density_of_conduction_states_at_300_K_per_cm3": 2.6e+20, "conduction_bottom_at": "zone-boundary point k = (0.5, 0.5, 0)", "distance_to_the_next_conduction_band_eV": 0.12, "hole_mass_mₑ": 2.4, "hole_masses_by_direction_mₑ": {"at 10° from [1−11]": 0.91, "at 26° from [111]": 7.0, "at 30° from the normal to the bc plane": 34}, "hole_density_of_states_mass_mₑ": 7.2, "effective_density_of_valence_states_at_300_K_per_cm3": 4.9e+20, "valence_top_at": "near k = (0.05, 0.29, −0.46)", "distance_to_the_next_valence_band_eV": 0.04}, "structure": {"cell": {"a": 5.796, "b": 7.73, "c": 12.692, "alpha": 91.5, "beta": 83.13, "gamma": 78.4}, "sites": [["C", "2i", 0.0332, 0.0171, 0.2734], ["C", "2i", -0.0316, 0.4845, 0.2898], ["C", "2i", 0.0852, 0.9281, 0.3639], ["C", "2i", 0.1722, 0.1303, 0.0991], ["C", "2i", 0.2151, 0.0379, 0.1948], ["C", "2i", 0.1642, 0.4123, 0.3397], ["C", "2i", 0.2134, 0.5724, 0.158], ["C", "2i", 0.248, 0.6684, 0.0585], ["C", "2i", 0.3214, 0.8618, 0.3762], ["C", "2i", 0.4512, 0.97, 0.2094], ["C", "2i", 0.4102, 0.4955, 0.2066], ["C", "2i", 0.5051, 0.8814, 0.2995], ["H", "2i", 0.1096, 0.302, 0.9448], ["H", "2i", 0.0557, 0.087, 0.575], ["H", "2i", 0.2101, 0.5238, 0.6763], ["H", "2i", 0.1492, 0.9249, 0.7357], ["H", "2i", 0.1416, 0.3487, 0.4144], ["H", "2i", 0.3291, 0.1523, 0.0488], ["H", "2i", 0.3127, 0.1724, 0.69], ["H", "2i", 0.412, 0.5004, 0.8295], ["H", "2i", 0.4071, 0.0106, 0.8505], ["O", "2i", 0.4425, 0.6951, 0.0222], ["N", "2i", -0.0073, 0.5654, 0.1991], ["N", "2i", 0.0384, 0.8131, 0.9251], ["N", "2i", 0.0434, 0.7232, 0.0156], ["N", "2i", 0.3854, 0.4163, 0.2981], ["Br", "2i", 0.3984, 0.7467, 0.5013]], "relaxed_in": "r²SCAN+rVV10", "starting_structure": "a measured one from the Crystallography Open Database"}, "ground_state": {"method": "r²SCAN+rVV10", "program": "dft", "energy_above_hull_meV_per_atom": 319, "magnetic_order": "none"}, "notes_on_the_results": {"notes": ["The remaining notes are on the crystal's structure and ground state.", "The crystal's relaxation moved far from the starting structure.", "Its volume ends 7% smaller and its cell's c ends 10% shorter than in the measured structure from which it began. The calculation leaves out thermal and zero-point expansion."]}, "run_times": {"this_property": ["r²SCAN+rVV10 single point with band energies, 6 runs (54 atoms, 18 k-points): from 7 s (bands at 1 k-point) to 71 s (bands at 303 k-points) on 16 vCPUs (Intel Xeon), summing to 3.7 min.", "BoltzTraP2, band interpolation and Boltzmann transport (54 atoms, 4 bands, 587 irreducible k-points): 5 s on 4 vCPUs (Intel Xeon).", "Together these used 60 vCPU-minutes."]}}